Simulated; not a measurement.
{"formula": "Ca5PdPt4", "space_group": "P4/mmm", "property": "orbital make-up of the electronic states", "method": {"name": "r²SCAN, with Löwdin's projections of the states", "program": "our DFT code", "known_error": "In our tests on 61 crystals, our DFT code and VASP agreed within 0.05 eV on a centre and 1 point on a share nine times in ten, but another choice of orbitals often changes a share by 10 to 60% of itself, and typically moves a centre by 0.1 eV, or by 0.3 for an early metal's d and 0.7 for a metal's p."}, "notes": ["Our DFT code projects the states on free atoms' orbitals, made orthogonal by Löwdin's method, and our own script averages over energy, so counts and shares are approximate.", "A shell's centre is the mean energy of the middle 80% of its filled states, over all its element's atoms, and its marks are the means around their 10% and 90% points. Its count includes its share of the bonds, so a formally empty shell has one too.", "Energies are from the Fermi level, and states are counted down to −12 eV. A shell may have gaps between its marks, so its centre is a mean and needn't be a level. Weight in a distant band can pull a mark far out, and the centre too.", "Densities of states are of both spins, and are converged to about 5%, except beside narrow peaks and in dips. Those at the Fermi level are averaged over about 0.1 eV, so beside a steep edge they take in its tail.", "The rest of the states lies in shells that aren't named, such as most elements' outer s, or in no orbital, as between the atoms. Most metals' empty p shells aren't projected on, so their neighbours' counts and shares take in part of that weight.", "The empty d shell of Ca is projected on for the shares, and not for the counts.", "The d shell of Ca is wide enough to take in part of the neighbours' states, so its weight at the Fermi level can be too high.", "These states are calculated without spin–orbit coupling, which would split Pt 5d."], "values": {"filled_shells": {"Pd 4d": {"electrons_per_atom": 9.7, "centre_eV": -2.56, "lower_mark_eV": -3.2, "upper_mark_eV": -1.8}, "Pt 5d": {"electrons_per_atom": 9.5, "centre_eV": -2.49, "lower_mark_eV": -3.4, "upper_mark_eV": -1.5}}, "states_at_the_fermi_level_per_eV_per_atom": 0.19, "mean_states_per_eV_per_atom_in_ranges_from_the_fermi_level": {"−1.5 to 0 eV": 0.44, "−0.3 to 0 eV": 0.25, "0 to 0.3 eV": 0.19, "0 to 1.5 eV": 0.36}, "shares_at_the_fermi_level_percent": {"Ca 3d": 32, "Pt 5d": 23, "Pd 4d": 6, "the rest": 39}, "states_at_the_fermi_level_per_eV_per_atom_of_its_element": {"Ca 3d": 0.12, "Pd 4d": 0.12, "Pt 5d": 0.11}}, "structure": {"cell": {"a": 3.482, "c": 17.272}, "sites": [["Ca", "1a", 0, 0, 0], ["Ca", "2g", 0, 0, 0.1983], ["Ca", "2g", 0, 0, 0.3958], ["Pd", "1d", 0.5, 0.5, 0.5], ["Pt", "2h", 0.5, 0.5, 0.0995], ["Pt", "2h", 0.5, 0.5, 0.2989]], "relaxed_in": "r²SCAN", "starting_structure": "a calculated one from the Alexandria database"}, "ground_state": {"method": "r²SCAN", "program": "our DFT code", "energy_above_hull_meV_per_atom": 41, "magnetic_order": "none"}, "notes_on_the_results": {"notes": ["Within 1.5 eV of the Fermi level the density of states, per eV and atom and averaged over about 0.1 eV, is highest (0.62) at the lower end of that range. Within 1.5 eV of the Fermi level it is lowest (0.19) at +0.05 eV."]}, "run_times": {"this_property": ["Our DFT code, r²SCAN single point with density of states, 2 runs (10 atoms, 300 k-points, 1,444-point k-mesh for the density of states): 17 to 18 s each on 16 vCPUs (AMD EPYC).", "Of these, the runs added for the analysis of the shells (methods run: r²SCAN) used 4.8 vCPU-minutes.", "Of these, the runs added for the analysis of the Fermi level (methods run: r²SCAN) used 4.5 vCPU-minutes.", "A calculation may also rest on runs that weren't added for it."]}}